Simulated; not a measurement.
{"formula": "Co4Ta2O9", "space_group": "P-3c1", "property": "dielectric response", "method": {"name": "r²SCAN+U (U = 2.3 eV on Co) finite displacements for the vibrations and the Born charges, by forces and Berry phases, and HSE06 perturbation theory for the electronic permittivity, at 0 K, in its magnetic order", "program": "dft", "known_error": "In our tests of this method on magnetic insulators in which HSE06 gave a value, most of them with a U, the electronic permittivity was typically 5% from the measured one (12 crystals, whose mean errors reached 10%), and the static one typically 7% (15, many measured at room temperature, whose mean errors reached 21%)."}, "notes": ["Perturbation theory here doesn't take r²SCAN with spin, so the electronic permittivity is HSE06's, on the same structure.", "The indices and the reflectance, at normal incidence, hold well below the gap and above the vibrations, and the polarisability is by Clausius and Mossotti's relation. A single permittivity is a mean over directions, and the single index and the reflectance follow from the mean electronic permittivity. The principal indices are listed lowest first, and the birefringence is their spread.", "Tensors have x along a and y in the plane of a and b, and a Born tensor is that of the atom at its site's listed position, with a row for each direction of the field. An element's sites are numbered in the structure's order.", "The listed frequencies are harmonic, at Γ and transverse, with each degenerate set given once. Stability away from Γ wasn't calculated.", "The values leave out spin–orbit coupling.", "The remaining notes are on the crystal's structure and ground state.", "In our tests on oxides, the gap in r²SCAN with a U missed measured ones by 0.5 eV on average, and was about as often too wide as too narrow.", "r²SCAN+U can choose the wrong magnetic order, or give one to a crystal that really has none."], "caution": "The crystal's structure or ground state is in some doubt; see the notes after the results.", "structure": {"cell": {"a": 5.184, "c": 14.118}, "sites": [["Co", "4d", "1/3", "2/3", 0.0159], ["Co", "4d", "1/3", "2/3", 0.3069], ["Ta", "4c", 0, 0, 0.1423], ["O", "6f", 0.2862, 0, 0.25], ["O", "12g", 0.0234, 0.3419, 0.9156]], "relaxed_in": "r²SCAN+U (U = 2.3 eV on Co)", "starting_structure": "a calculated one from the Materials Project"}, "values": {"static_permittivity": 15.7, "electronic_permittivity": 4.49, "ionic_permittivity": 11.2, "refractive_index": 2.12, "principal_refractive_indices": [2.069, 2.143, 2.143], "birefringence": 0.075, "reflectance_below_the_gap": 0.129, "electronic_polarisability_Å3_per_formula_unit": 21.1, "static_permittivity_tensor": [[15.0, 0, 0], [0, 15.0, 0], [0, 0, 17.2]], "electronic_permittivity_tensor": [[4.59, 0, 0], [0, 4.59, 0], [0, 0, 4.28]], "born_charges_e": [{"site": "Co1", "mean": 2.53, "tensor": [[2.45, 0.05, 0], [-0.05, 2.45, 0], [0, 0, 2.69]]}, {"site": "Co2", "mean": 2.22, "tensor": [[2.37, -0.06, 0], [0.06, 2.37, 0], [0, 0, 1.92]]}, {"site": "Ta", "mean": 5.97, "tensor": [[6.17, 0.1, 0], [-0.1, 6.17, 0], [0, 0, 5.58]]}, {"site": "O1", "mean": -2.44, "tensor": [[-3.04, 0, 0], [0, -1.71, 0.43], [0, 0.33, -2.58]]}, {"site": "O2", "mean": -2.35, "tensor": [[-1.85, 0.71, 0.56], [0.63, -3.1, -0.71], [0.66, -0.84, -2.11]]}], "infrared_active_frequencies_cm-1": [55, 132, 151, 178, 218, 222, 237, 256, 258, 259, 350, 372, 380, 380, 437, 441, 560, 564, 584, 586, 746], "permittivity_that_each_adds": [0.45, 0.36, 0.14, 0.15, 0.0, 0.26, 0.04, 1.9, 0.26, 3.1, 0.94, 0.48, 0.89, 0.0, 0.19, 0.61, 0.36, 0.0, 0.27, 0.8, 0.06], "other_optical_frequencies_cm-1": [66, 103, 115, 127, 131, 139, 161, 170, 178, 187, 197, 205, 236, 237, 250, 259, 262, 313, 344, 347, 352, 367, 371, 384, 419, 442, 448, 449, 564, 620, 620, 628, 629, 654, 784, 794, 798], "highest_polar_longitudinal_frequency_cm-1": 783}, "measured": ["Measured: highest zone-centre phonon 799 cm⁻¹ (polycrystal, 295 K, Raman)."], "ground_state": {"method": "r²SCAN+U", "program": "dft", "energy_above_hull_meV_per_atom": 3, "magnetic_order": "antiferromagnetic", "kind_of_order_is_decided_in_this_method": false}, "notes_on_the_results": {"notes": ["Of the 11.2 that the ions add to the mean permittivity, 3.10 comes from the vibration at 259 cm⁻¹ (kinetic energy 83% O and 13% Ta), 1.90 from that at 256 cm⁻¹ (80% O and 18% Co) and 0.94 from that at 350 cm⁻¹ (91% O). The lowest vibration that adds 0.1 or more is at 55 cm⁻¹ (57% Ta, 28% Co and 15% O), and adds 0.45. The polar vibrations' mean frequency, weighted by what each adds and taken over inverse squares, is 196 cm⁻¹.", "The lowest optical vibration's kinetic energy is 57% Ta, 28% Co and 15% O, and the highest one's 98% O.", "The structure's symmetry forbids piezoelectricity.", "For comparison, the crystal was relaxed again and calculated wholly in PBEsol, with a U of 3.32 eV on Co. Its volume there is 1.4% smaller. Its gap on the k-mesh is then 2.30 eV. That gives a mean electronic permittivity of 5.59 and a static one of 18.0, with the lowest vibration at 47 cm⁻¹. That relaxation, and any run in PBEsol with phonons or Berry phases, count in this record's times, but not in its values.", "The remaining notes are on the crystal's structure and ground state.", "The magnetic order is undecided, since the lowest states are too close to rank with confidence.", "The gap depends on the order: in r²SCAN+U and on the same k-points, another state, with a net moment of 3.0 μB per formula unit, has a gap that is 0.10 eV narrower."]}, "run_times": {"this_property": ["r²SCAN+U finite-difference Γ-point phonons with their ground state (30 atoms, 54 k-points, spin-polarised): 37 min on 16 vCPUs (Intel Xeon).", "r²SCAN+U single point with Berry-phase polarisation, 16 runs (30 atoms, 72 k-points, spin-polarised): 21 s to 2.2 min each on 16 vCPUs, summing to 21 min.", "HSE06 single point (30 atoms, 36 k-points, spin-polarised): 8.3 min on 16 vCPUs (Intel Xeon).", "HSE06 DFPT permittivity and Born charges with their ground state (30 atoms, 36 k-points, further k-points of its own for the field's response, spin-polarised): 16 min on 32 vCPUs (Intel Xeon).", "PBEsol+U single point, 2 runs (30 atoms, 36 k-points, spin-polarised): 34 to 36 s each on 4 vCPUs (Intel Xeon).", "PBEsol+U single point (30 atoms, 144 k-points, spin-polarised): 24 s on 16 vCPUs (Intel Xeon).", "PBEsol+U search for the lowest filling of the orbitals (30 atoms, 9 k-points, spin-polarised, light settings): 2.3 min on 4 vCPUs (Intel Xeon).", "PBEsol+U relaxation (30 atoms, 36 k-points, spin-polarised, 7 steps): 24 s on 16 vCPUs (Intel Xeon).", "PBEsol+U single point with band energies, 3 runs (30 atoms, 144 k-points, spin-polarised): from 32 s (bands at 23 k-points) to 96 s (bands at 49 k-points) on 16 vCPUs (Intel Xeon), summing to 3.0 min.", "PBEsol+U DFPT Γ-point phonons, permittivity and Born charges with their ground state (30 atoms, 54 k-points, 80-point k-mesh for the field's response in a reduced basis, spin-polarised): 91 min on 16 vCPUs (Intel Xeon).", "Together these used 52 vCPU-hours."]}}